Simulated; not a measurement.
{"formula": "LaMoO4F", "space_group": "C2/m", "property": "infrared spectrum", "method": {"name": "r²SCAN, from the harmonic vibrations at Γ and the Born charges", "program": "dft", "known_error": "In our tests of r²SCAN on 200 measured infrared and Raman lines of 41 crystals, half of the frequencies were within 1.6% and nine in ten within 7%, soft ones worst, but no intensity was compared with a measurement."}, "notes": ["By symmetry, the optical modes are 13Ag + 8Bg, seen in Raman spectra alone; and 7Au + 11Bu, seen in infrared spectra alone.", "Only a few kinds of bond are examined in naming a mode's motion, so it may also stretch others.", "The lines are at their harmonic, transverse frequencies. Stability away from Γ wasn't calculated. Intensities are areas, averaged over directions and for a mole of the formula as it's written. A relative one has the largest as 100, and is null where symmetry forbids the line. Brackets give the direction of the field that is absorbed. Only the main shares of the kinetic energy are given.", "The remaining notes are on the crystal's structure and ground state.", "In a wide-gap oxide of Ti, V, Nb, Ta, Mo or W, the gap in r²SCAN is typically 0 to 15% below the measured edge of absorption, by our tests."], "caution": "Some of these results are doubtful; see the notes after them.", "structure": {"cell": {"a": 9.975, "b": 7.667, "c": 7.151, "beta": 107.74}, "sites": [["La", "4i", 0.2054, 0, 0.1101], ["Mo", "4i", 0.3501, 0, 0.7249], ["O", "4i", 0.2674, 0, 0.4719], ["O", "4i", 0.4671, 0, 0.2251], ["O", "8j", 0.2033, 0.3195, 0.157], ["F", "4i", 0.013, 0, 0.8248]], "relaxed_in": "r²SCAN", "starting_structure": "a calculated one from the Alexandria database"}, "values": {"infrared_active_lines": 18, "strongest_line_cm-1": 772, "its_intensity_km_per_mol": 1369, "total_intensity_km_per_mol": 5365, "highest_polar_longitudinal_frequency_cm-1": 990, "lines": [{"frequency_cm-1": 36, "symmetry": "Bg", "relative_intensity": null, "raman_active": true, "kinetic_energy": "F 88%"}, {"frequency_cm-1": 56, "symmetry": "Au (∥ b)", "relative_intensity": 0, "raman_active": false, "kinetic_energy": "O 73%, F 18%", "motion": "turns MoO₄ groups"}, {"frequency_cm-1": 68, "symmetry": "Bg", "relative_intensity": null, "raman_active": true, "kinetic_energy": "Mo 41%, O 40%, La 17%", "motion": "shifts MoO₄ groups"}, {"frequency_cm-1": 80, "symmetry": "Ag", "relative_intensity": null, "raman_active": true, "kinetic_energy": "O 73%, La 24%", "motion": "turns MoO₄ groups"}, {"frequency_cm-1": 89, "symmetry": "Ag", "relative_intensity": null, "raman_active": true, "kinetic_energy": "La 45%, Mo 28%, O 26%"}, {"frequency_cm-1": 105, "symmetry": "Bg", "relative_intensity": null, "raman_active": true, "kinetic_energy": "O 59%, La 40%", "motion": "turns MoO₄ groups"}, {"frequency_cm-1": 110, "symmetry": "Ag", "relative_intensity": null, "raman_active": true, "kinetic_energy": "Mo 54%, O 34%", "motion": "shifts MoO₄ groups"}, {"frequency_cm-1": 120, "symmetry": "Au (∥ b)", "relative_intensity": 0, "raman_active": false, "kinetic_energy": "O 63%, F 23%", "motion": "turns MoO₄ groups"}, {"frequency_cm-1": 128, "symmetry": "Bg", "relative_intensity": null, "raman_active": true, "kinetic_energy": "O 76%, La 15%", "motion": "turns MoO₄ groups"}, {"frequency_cm-1": 139, "symmetry": "Bu (⊥ b)", "relative_intensity": 11, "raman_active": false, "kinetic_energy": "La 43%, Mo 26%, O 26%"}, {"frequency_cm-1": 140, "symmetry": "Bu (⊥ b)", "relative_intensity": 13, "raman_active": false, "kinetic_energy": "La 44%, Mo 25%, O 25%"}, {"frequency_cm-1": 141, "symmetry": "Au (∥ b)", "relative_intensity": 11, "raman_active": false, "kinetic_energy": "F 49%, La 32%, O 15%"}, {"frequency_cm-1": 164, "symmetry": "Ag", "relative_intensity": null, "raman_active": true, "kinetic_energy": "Mo 36%, O 35%, La 28%", "motion": "shifts MoO₄ groups"}, {"frequency_cm-1": 172, "symmetry": "Bu (⊥ b)", "relative_intensity": 0, "raman_active": false, "kinetic_energy": "O 91%", "motion": "turns MoO₄ groups"}, {"frequency_cm-1": 177, "symmetry": "Ag", "relative_intensity": null, "raman_active": true, "kinetic_energy": "La 82%"}, {"frequency_cm-1": 198, "symmetry": "Bg", "relative_intensity": null, "raman_active": true, "kinetic_energy": "O 51%, Mo 24%, La 24%", "motion": "stretches La–O"}, {"frequency_cm-1": 204, "symmetry": "Au (∥ b)", "relative_intensity": 8, "raman_active": false, "kinetic_energy": "O 68%, La 16%", "motion": "turns MoO₄ groups"}, {"frequency_cm-1": 270, "symmetry": "Ag", "relative_intensity": null, "raman_active": true, "kinetic_energy": "F 87%", "motion": "stretches La–F"}, {"frequency_cm-1": 271, "symmetry": "Bu (⊥ b)", "relative_intensity": 14, "raman_active": false, "kinetic_energy": "F 59%, O 25%"}, {"frequency_cm-1": 276, "symmetry": "Au (∥ b)", "relative_intensity": 0, "raman_active": false, "kinetic_energy": "O 88%", "motion": "bends MoO₄ groups"}, {"frequency_cm-1": 294, "symmetry": "Bg", "relative_intensity": null, "raman_active": true, "kinetic_energy": "O 99%", "motion": "bends MoO₄ groups"}, {"frequency_cm-1": 297, "symmetry": "Bu (⊥ b)", "relative_intensity": 4, "raman_active": false, "kinetic_energy": "O 71%, F 18%", "motion": "bends MoO₄ groups"}, {"frequency_cm-1": 305, "symmetry": "Ag", "relative_intensity": null, "raman_active": true, "kinetic_energy": "O 83%", "motion": "bends MoO₄ groups"}, {"frequency_cm-1": 313, "symmetry": "Bu (⊥ b)", "relative_intensity": 21, "raman_active": false, "kinetic_energy": "F 70%, O 21%", "motion": "stretches La–F"}, {"frequency_cm-1": 317, "symmetry": "Au (∥ b)", "relative_intensity": 0, "raman_active": false, "kinetic_energy": "O 94%", "motion": "bends MoO₄ groups"}, {"frequency_cm-1": 326, "symmetry": "Bg", "relative_intensity": null, "raman_active": true, "kinetic_energy": "O 86%", "motion": "bends MoO₄ groups"}, {"frequency_cm-1": 332, "symmetry": "Bu (⊥ b)", "relative_intensity": 2, "raman_active": false, "kinetic_energy": "O 79%, Mo 17%", "motion": "bends MoO₄ groups"}, {"frequency_cm-1": 338, "symmetry": "Ag", "relative_intensity": null, "raman_active": true, "kinetic_energy": "O 87%", "motion": "bends MoO₄ groups"}, {"frequency_cm-1": 362, "symmetry": "Ag", "relative_intensity": null, "raman_active": true, "kinetic_energy": "F 85%", "motion": "stretches La–F"}, {"frequency_cm-1": 376, "symmetry": "Ag", "relative_intensity": null, "raman_active": true, "kinetic_energy": "O 80%", "motion": "bends MoO₄ groups"}, {"frequency_cm-1": 407, "symmetry": "Bu (⊥ b)", "relative_intensity": 14, "raman_active": false, "kinetic_energy": "O 64%, F 23%", "motion": "bends MoO₄ groups"}, {"frequency_cm-1": 772, "symmetry": "Au (∥ b)", "relative_intensity": 100, "raman_active": false, "kinetic_energy": "O 79%, Mo 21%", "motion": "stretches Mo–O antisymmetrically"}, {"frequency_cm-1": 810, "symmetry": "Bg", "relative_intensity": null, "raman_active": true, "kinetic_energy": "O 81%, Mo 19%", "motion": "stretches Mo–O antisymmetrically"}, {"frequency_cm-1": 816, "symmetry": "Bu (⊥ b)", "relative_intensity": 93, "raman_active": false, "kinetic_energy": "O 79%, Mo 21%", "motion": "stretches Mo–O antisymmetrically"}, {"frequency_cm-1": 829, "symmetry": "Ag", "relative_intensity": null, "raman_active": true, "kinetic_energy": "O 79%, Mo 21%", "motion": "stretches Mo–O antisymmetrically"}, {"frequency_cm-1": 862, "symmetry": "Ag", "relative_intensity": null, "raman_active": true, "kinetic_energy": "O 78%, Mo 22%", "motion": "stretches Mo–O antisymmetrically"}, {"frequency_cm-1": 897, "symmetry": "Bu (⊥ b)", "relative_intensity": 90, "raman_active": false, "kinetic_energy": "O 81%, Mo 19%", "motion": "stretches Mo–O antisymmetrically"}, {"frequency_cm-1": 952, "symmetry": "Bu (⊥ b)", "relative_intensity": 9, "raman_active": false, "kinetic_energy": "O 99%", "motion": "stretches Mo–O symmetrically"}, {"frequency_cm-1": 956, "symmetry": "Ag", "relative_intensity": null, "raman_active": true, "kinetic_energy": "O 100%", "motion": "stretches Mo–O symmetrically"}]}, "ground_state": {"method": "r²SCAN", "program": "dft", "energy_above_hull_meV_per_atom": 29, "magnetic_order": "none"}, "notes_on_the_results": {"notes": ["The second strongest line, at 816 cm⁻¹, is 93% as strong as the strongest, so a small error could make them change places.", "The Born charges, as means over directions and each element's atoms, are 4.65 for La, 4.01 for Mo, −1.82 for O and −1.39 for F. A line's dipole needn't follow from the mean Born charges, since their principal values run from −4.06 to −0.52 for O and from −2.36 to −0.74 for F.", "The remaining notes are on the crystal's structure and ground state.", "Another structure of this formula, one built by analogy with a form of SmMoO₄F, in space group P2_1/c, lies 19 meV per atom below the crystal."]}, "run_times": {"this_property": ["r²SCAN DFPT Γ-point phonons, permittivity and Born charges with their ground state (14 atoms, 45 k-points, further k-points of its own for the field's response): 29 s on 16 vCPUs (AMD EPYC)."]}}